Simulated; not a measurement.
{"formula": "Cs5TlCl6", "space_group": "C2/m", "property": "lattice thermal conductivity", "of": {"temperature_K": 300}, "method": {"name": "the phonons' Boltzmann equation with three-phonon, four-phonon and isotope scattering, and wave-like tunnelling between branches, on forces from r²SCAN+rVV10", "program": "The DFT code, phono3py 4.13 and FourPhonon 1.3, with our own scripts for the force constants", "known_error": "In our tests near 300 K, some in PBEsol, crystals that were too anharmonic for this method or had imaginary modes came out at 0.3 to 4 times the measured value."}, "notes": ["The crystal is taken as perfectly ordered, and any mixing of its elements on one kind of site, as in a solid solution, would usually lower the conductivity, and greatly if their masses differ widely.", "An element's sites are numbered in the order in which the structure lists them.", "Wavevectors q are in the reciprocal axes of the conventional cell. After ≡ comes the shortest equivalent one.", "The vibrations are calculated without spin–orbit coupling, which can shift them with such heavy atoms.", "The remaining notes are on the crystal's structure and ground state.", "Without spin–orbit coupling, the gap in r²SCAN+rVV10 of a halide of Tl or Pb is typically about 10% too narrow.", "With spin–orbit coupling a gap in r²SCAN+rVV10 is usually too narrow, so it needn't be nearer the real one than the gap without."], "caution": "Some of these results are doubtful; see the notes after them.", "values": {"conductivity_W_per_m_K": null}, "structure": {"cell": {"a": 8.364, "b": 14.477, "c": 8.352, "beta": 109.53}, "sites": [["Cs", "2a", 0, 0, 0], ["Cs", "4g", 0, 0.3303, 0], ["Cs", "4h", 0, 0.1657, 0.5], ["Tl", "2d", 0, 0.5, 0.5], ["Cl", "4i", 0.2633, 0, 0.7444], ["Cl", "8j", 0.2394, 0.3406, 0.7409]], "relaxed_in": "r²SCAN+rVV10", "starting_structure": "a calculated one from the Alexandria database"}, "ground_state": {"method": "r²SCAN+rVV10", "program": "dft", "energy_above_hull_meV_per_atom": 44, "magnetic_order": "none"}, "notes_on_the_results": {"notes": ["The conductivity isn't settled, since in displacements as large as thermal motion's at 300 K the cubic forces are 40.9% of the harmonic ones, and we trust force constants of the lattice at rest only up to 30%. The fitted force constants give no imaginary phonon.", "Its phonons' widths are on average 14.4% of their frequencies, where we trust this perturbation theory only up to 8%. Without four-phonon scattering, whose calculated rates are unsure once they are so high, the mean width would be 7.1%. The solution itself came to 0.79 W/(m K), as a mean over directions. That and the figures below may be far off, and count as no values. In our tests, crystals that were too anharmonic mostly came out at 0.4 to 0.9 times their measured conductivities, but CuI at 4 times. The force constants were fitted to the forces in 118 randomly displaced supercells, with Born charges found by perturbation theory with r²SCAN.", "By direction, the solution came to 0.82 W/(m K) along a, 0.76 along b and 0.82 along c, and its principal values are 0.75, 0.76 and 0.86. The lowest lies 34° from the normal to a and b.", "The heat capacity is 1.03 MJ/(m³ K). In displacements as large as classical thermal motion's, the cubic forces are 41% of the harmonic ones. The strongest bonds set that figure, which says little of a loosely held atom. Over all the modes, most of which carry little heat, the phonons' widths are on average 14.4% of their frequencies, and would be 7.1% without four-phonon scattering. Four-phonon collisions make 25% of the scattering of those that carry the heat.", "Half of the heat is carried by phonons below 23 cm⁻¹, and nine tenths below 51, in a spectrum that reaches 164 and whose widest gap runs from 101 to 118. Half is carried by free paths of over 8.0 nm, in modes that hold 2.9% of the heat capacity. Half is carried by phonons that are faster than 1.5 km/s, and half by those that live longer than 4.7 ps. These medians follow whichever modes still carry the heat, so more scattering can raise them.", "By frequency, in steps of 10 cm⁻¹ from zero, the shares of the heat are 9, 31, 31, 10, 8 and 6%, with 5% above 60. By branch, counted from the lowest at each wavevector, the first 6 carry 30, 23, 13, 6, 5 and 2%, and the other 30 together 21%.", "These are the 8 modes with the largest shares of the heat on this mesh of 810 wavevectors, each with its number of equivalent wavevectors, its frequency, speed and lifetime, and their joint share: branch 2 at q = (1/9, 1/5, 0), ×4, 10 cm⁻¹, 2.8 km/s, 13 ps, 1.1%; branch 2 at q = (0, 1/5, 1/9), ×4, 10 cm⁻¹, 2.8 km/s, 12 ps, 1.1%; branch 1 at q = (0, 1/5, 1/9), ×4, 6 cm⁻¹, 1.3 km/s, 53 ps, 1.0%; branch 3 at q = (1/9, 0, 0), ×2, 11 cm⁻¹, 2.3 km/s, 28 ps, 1.0%; branch 3 at q = (0, 0, 1/9), ×2, 11 cm⁻¹, 2.3 km/s, 28 ps, 1.0%; branch 1 at q = (1/9, 1/5, 0), ×4, 5 cm⁻¹, 1.3 km/s, 45 ps, 0.9%; branch 2 at q = (1/9, 1/5, 1/9), ×4, 10 cm⁻¹, 2.3 km/s, 16 ps, 0.8%; branch 1 at q = (0, 1/5, 0), ×2, 4 cm⁻¹, 0.85 km/s, 150 ps, 0.7%. The modes nearest Γ also stand for the longer waves that the mesh misses, so their shares, and those of the lowest frequencies, depend on the mesh. The four-phonon rates are sampled at random, so the lifetime and share of a mode that is scattered mostly that way can be far off.", "It would be 30% higher without four-phonon scattering, the same with one isotope of each element, and the same by relaxation times. Tunnelling between modes gives 27% of it, or 0.21 W/(m K), which is left out of the shares of the heat above. Our own correction for the longest sound waves, which phono3py's mesh samples poorly, gives 4% of the conductivity. In grains of 100 nm, whose walls scatter every phonon, it is 0.72 W/(m K), or 91% as much. That includes 0.21 W/(m K) of tunnelling, which was calculated again with the walls' scattering added to the modes' widths. Of the heat in those grains, tunnelling aside, half is carried below 25 cm⁻¹ and nine tenths below 53, and the lowest three branches carry 62%. With tunnelling, the conductivity within such a grain is 0.75 W/(m K) along a, 0.69 along b and 0.75 along c. Tunnelling isn't calculated again for the mean values without four-phonon scattering and with one isotope of each element, but is held at 0.21 W/(m K).", "By the fitted force constants, the lowest optical mode at Γ is 34 cm⁻¹, with 64% of its kinetic energy on Cs (47% on Cs1), 22% on Cl (16% on Cl1) and 14% on Tl; and the lowest mode of the waves that double the cell, at the zone-boundary point q = (1, 0, 0) ≡ (0, 1, 0), is 18 cm⁻¹, with 51% of its kinetic energy on Cs (29% on Cs1 and 11% on Cs2), 27% on Tl and 22% on Cl (16% on Cl1). Under 40 cm⁻¹ the fit can be off by tens of cm⁻¹, and can hide a weak instability. A mode can be low because its atoms are heavy, so these shares needn't show which atom is held most loosely.", "At 300 K its phonons are strongly damped. Heat then also shifts their frequencies, which is left out, and can change the value by a third or more.", "A separate calculation of its harmonic spectrum, by frozen waves, found no imaginary mode at its own wavevectors."]}, "run_times": {"this_property": ["Drawing of randomly displaced supercells: 1 s on 4 vCPUs (AMD EPYC).", "r²SCAN+rVV10 single point, 118 runs: from 4 s (48 atoms, 2 k-points) to 20 s (60 atoms, 4 k-points) on 16 vCPUs, summing to 16 min.", "r²SCAN+rVV10 single point, 4 runs: from 8 s (36 atoms, 2 k-points) to 11 s (60 atoms, 1 k-point) on 4 vCPUs (AMD EPYC), summing to 39 s.", "r²SCAN DFPT permittivity and Born charges with their ground state (12 atoms, 3×3×3 k-mesh, further k-points of its own for the field's response): 23 s on 16 vCPUs (Intel Xeon).", "phono3py and FourPhonon, phonon Boltzmann transport with three-phonon scattering and randomly sampled four-phonon processes, after a fit of force constants to given forces (12 atoms, 810 three-phonon q-points): 6.7 min on 16 vCPUs (Intel Xeon).", "Together these used 6.2 vCPU-hours."]}}